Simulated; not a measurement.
{"formula": "Y2Au4Zn3In", "space_group": "P-4m2", "property": "orbital make-up of the electronic states", "method": {"name": "r²SCAN, with Löwdin's projections of the states", "program": "our DFT code", "known_error": "In our tests on 61 crystals, our DFT code and VASP agreed within 0.05 eV on a centre and 1 point on a share nine times in ten, but another choice of orbitals often changes a share by 10 to 60% of itself, and typically moves a centre by 0.1 eV, or by 0.3 for an early metal's d and 0.7 for a metal's p."}, "notes": ["Our DFT code projects the states on free atoms' orbitals, made orthogonal by Löwdin's method, and our own script averages over energy, so counts and shares are approximate.", "A shell's centre is the mean energy of the middle 80% of its filled states, over all its element's atoms, and its marks are the means around their 10% and 90% points. Its count includes its share of the bonds, so a formally empty shell has one too.", "In our tests against measurement (in arXiv:1505.05245 and arXiv:2007.11150), r²SCAN put the d states of Zn and Cd 1.6 to 3.2 eV too high.", "Energies are from the Fermi level, and states are counted down to −12 eV, or −17 for Y 4d, Zn 3d, In 5s and In 5p. A shell may have gaps between its marks, so its centre is a mean and needn't be a level. Weight in a distant band can pull a mark far out, and the centre too.", "Densities of states are of both spins, and are converged to about 5%, except beside narrow peaks and in dips. Those at the Fermi level are averaged over about 0.1 eV, so beside a steep edge they take in its tail.", "The rest of the states lies in shells that aren't named, such as most elements' outer s, or in no orbital, as between the atoms. Most metals' empty p shells aren't projected on, so their neighbours' counts and shares take in part of that weight.", "The d shell of Y is wide enough to take in part of the neighbours' states, so its weight in the filled states and at the Fermi level can be too high.", "These states are calculated without spin–orbit coupling, which would split Au 5d and In 5p."], "values": {"filled_shells": {"Y 4d": {"electrons_per_atom": 2.2, "centre_eV": -2.41, "lower_mark_eV": -6.4, "upper_mark_eV": -0.2}, "Au 5d": {"electrons_per_atom": 9.7, "centre_eV": -5.04, "lower_mark_eV": -6.6, "upper_mark_eV": -3.7}, "Zn 3d": {"electrons_per_atom": 10.0, "centre_eV": -7.58, "lower_mark_eV": -7.8, "upper_mark_eV": -6.6}, "In 5s": {"electrons_per_atom": 1.4, "centre_eV": -5.98, "lower_mark_eV": -9.0, "upper_mark_eV": -1.7}, "In 5p": {"electrons_per_atom": 2.8, "centre_eV": -3.26, "lower_mark_eV": -7.2, "upper_mark_eV": -0.4}}, "states_at_the_fermi_level_per_eV_per_atom": 0.47, "mean_states_per_eV_per_atom_in_ranges_from_the_fermi_level": {"−1.5 to 0 eV": 0.43, "−0.3 to 0 eV": 0.45, "0 to 0.3 eV": 0.53, "0 to 1.5 eV": 0.44}, "shares_at_the_fermi_level_percent": {"Y 4d": 42, "In 5p": 15, "Au 5d": 7, "In 5s": 1, "Zn 3d": 1, "the rest": 34}, "states_at_the_fermi_level_per_eV_per_atom_of_its_element": {"Y 4d": 1.0, "Au 5d": 0.084, "Zn 3d": 0.01, "In 5s": 0.057, "In 5p": 0.73}}, "structure": {"cell": {"a": 4.164, "c": 11.564}, "sites": [["Y", "2g", 0, 0.5, 0.2409], ["Au", "1a", 0, 0, 0], ["Au", "1b", 0.5, 0.5, 0], ["Au", "2g", 0, 0.5, 0.6544], ["Zn", "1c", 0.5, 0.5, 0.5], ["Zn", "2g", 0, 0.5, 0.8681], ["In", "1d", 0, 0, 0.5]], "relaxed_in": "r²SCAN", "starting_structure": "a calculated one from the Alexandria database"}, "ground_state": {"method": "r²SCAN", "program": "our DFT code", "energy_above_hull_meV_per_atom": 73, "magnetic_order": "none"}, "repeats": [{"of": "the analysis of the shells", "report": ["Our own script projected VASP's r²SCAN states of our DFT code's structure on free atoms' orbitals, made orthogonal by Löwdin's method, so counts and shares are approximate.", "Filled states per atom, of the shells that this analysis covers, with their centre, and in brackets their mean energies around the 10% and the 90% mark: Y 4d, 2.2 electrons at −2.41 eV (−6.42 to −0.24); Au 5d, 9.7 electrons at −5.06 eV (−6.61 to −3.72); Zn 3d, 10.0 electrons at −7.59 eV (−7.83 to −6.58); In 5s, 1.4 electrons at −5.93 eV (−8.97 to −1.65); In 5p, 2.8 electrons at −3.23 eV (−7.15 to −0.42).", "Energies are from the Fermi level, and states are counted down to −12 eV, or −17 for Y 4d, Zn 3d, In 5s and In 5p. A shell may have gaps between its marks, and a little weight in a distant band can pull either one far out. The d shell of Y is wide enough to take in part of its neighbours' states, so its count can be too high."]}, {"of": "the analysis of the Fermi level", "report": ["Our own script projected VASP's r²SCAN states of our DFT code's structure on free atoms' orbitals, made orthogonal by Löwdin's method, so counts and shares are approximate.", "States at the Fermi level, per eV and per atom of each element: Y 4d 1.033, Au 5d 0.085, Zn 3d 0.010, In 5s 0.061 and In 5p 0.753. So the states there are 42% Y 4d, 7% Au 5d, 1% Zn 3d, 1% In 5s, 15% In 5p and 34% in other orbitals. The d shell of Y is wide enough to take in part of its neighbours' states, so its share can be too high.", "All the states, of both spins, per eV and atom: 0.490 at the Fermi level. Below it they average 0.445 over 0.3 eV and 0.432 over 1.5 eV, and above it 0.528 and 0.444.", "Within 1.5 eV of the Fermi level, and averaged over about 0.1 eV, that density is highest (0.55) at +0.35 eV, and stays above half of that from −1.78 to +1.33 eV, which reaches beyond those 1.5 eV. It is lowest (0.24) at +1.40 eV."]}], "notes_on_the_results": {"notes": ["Within 1.5 eV of the Fermi level the density of states, per eV and atom and averaged over about 0.1 eV, is highest (0.55) at +0.35 eV. It stays above half of that from −1.78 to +1.33 eV, which reaches beyond those 1.5 eV. Within 1.5 eV of the Fermi level it is lowest (0.24) at +1.40 eV."]}, "run_times": {"this_property": ["Our DFT code, r²SCAN single point with density of states (10 atoms, 243 k-points, 1,536-point k-mesh for the density of states): 35 s on 16 vCPUs (AMD EPYC)."]}}